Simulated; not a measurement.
{"formula": "CaF2", "space_group": "Fm-3m", "property": "a dopant's or impurity's charge states, levels and formation energy", "of": {"defect": "interstitial P"}, "series": ["Guests between the atoms in CaF2 (Fm-3m)", "P between the atoms in different crystals"], "results": {"r²SCAN": {"method": {"name": "r²SCAN supercell at one k-point, searched from several starting structures in PBEsol, corrected for its size, and set against HSE06's band edges", "program": "VASP 6.6.1 for the supercells and the alignment of the band edges, and our DFT code for the host's permittivities, gap in HSE06 and competing phases, with our own scripts for the search, the relaxations and the size correction", "known_error": "As it's run here, against 10 measured levels of interstitials (all in Si or Ge), this method was 0.08 eV off on average, or 7% of the gap (18% at worst), where guessing mid-gap is 27% off. Any that it didn't find in the gap (2) count as at its edge. That passed our mark. The tests of the method as it's run here weren't blind: the calculation, and our rules for which values count, were refined after results on those cases had been seen, though nothing was fitted to them. Formation energies were checked only for 8 interstitial 3d metals in Si, and were 0.43 eV (16%) from measured ones on average, and mostly too low.", "formation_energies": "They are VASP's, and aren't shifted to our DFT code's, since no repeat in that code gave one. Only one of the host's elements is set by our DFT code's formation energy of the host. VASP's PAW files here are lighter, and on 247 binary compounds such files' formation energies differed from our DFT code's by 2% on average, but by up to 0.6 eV an ion in oxides."}, "values": {"stable_charges": null, "transition_levels": null, "formation_energy_with_fermi_level_at_valence_band_top_eV": null, "formation_energy_with_fermi_level_in_mid_gap_eV": null}}, "HSE06": {"method": {"name": "HSE06 supercell at one k-point, with the atoms relaxed from where r²SCAN left them after a search in PBEsol, and also from where the other hybrid did, and corrected for its size", "program": "Our DFT code, after the semilocal runs in VASP 6.6.1, with our own scripts for the search, the relaxations and the size correction", "known_error": "As it's run here, against 9 measured levels of interstitials (all in Si or Ge), this method was 0.13 eV off on average, or 12% of the gap (28% at worst), where guessing mid-gap is 26% off. Any that it didn't find in the gap (2) count as at its edge. That missed our pass mark, since it lacked over a fifth of the levels. It gave no value for 1 more. The tests of the method as it's run here weren't blind: the calculation, and our rules for which values count, were refined after results on those cases had been seen, though nothing was fitted to them."}, "values": {"stable_charges": null, "transition_levels": null}}, "DD-RSH-CAM": {"method": {"name": "DD-RSH-CAM supercell at one k-point, with the atoms relaxed from where r²SCAN left them after a search in PBEsol, and also from where the other hybrid did, and corrected for its size", "program": "Our DFT code, after the semilocal runs in VASP 6.6.1, with our own scripts for the search, the relaxations and the size correction", "known_error": "As it's run here, against 9 measured levels of interstitials (all in Si or Ge), this method was 0.23 eV off on average, or 20% of the gap (54% at worst), and mostly too high, where guessing mid-gap is 26% off. Any that it didn't find in the gap (2) count as at its edge. That missed our pass mark, since it lacked over a fifth of the levels. It gave no value for 1 more. The tests of the method as it's run here weren't blind: the calculation, and our rules for which values count, were refined after results on those cases had been seen, though nothing was fitted to them."}, "values": {"stable_charges": null, "transition_levels": null}}}, "explaining_quantities": {"about": "These are for the first supercell, and the charges that came out stable, except those whose energy is only an estimate. Each functional relaxes from the last one's structure, and stops once it's predicted to gain under 8 meV more (16 in r²SCAN, after its first step), so distances may be a few hundredths of an Å off its own minimum, or still the last one's. One k-point can split bonds that should be equal, by as much as 6% for a soft centre in a narrow gap, and so a splitting of that size doesn't show a real distortion. A guest's move off its site may be false too. Orbitals are Kohn–Sham ones at the supercell's one k-point, which misses the band edges, and count from that functional's own valence-band top with no correction for the cell's charge, so they aren't transition levels. The nearest atoms needn't all be bonded.", "host_band_edges_on_r²SCAN's_structure_with_the_mean_potentials_aligned": {"r²SCAN": {"valence_band_top_eV": 0.0, "conduction_band_bottom_eV": 8.04}, "HSE06": {"valence_band_top_eV": -1.04, "conduction_band_bottom_eV": 8.41}}, "r²SCAN": {"moments_and_shares": "within VASP's atomic spheres", "by_charge": {"+5": {"is_settled": false, "nearest_atoms_Å": {"F": [1.6, 1.6, 1.62, 1.62, 1.63, 1.63]}, "largest_move_of_a_host_atom_Å": 1.57, "the_cell's_moment_μB": 0, "highest_filled_orbital": {"eV": 0.19, "percent_on_the_guest": 0}, "lowest_empty_orbital": {"eV": 7.01, "percent_on_the_guest": 40}}, "+3": {"is_settled": false, "nearest_atoms_Å": {"F": [1.66, 1.66, 1.8, 1.8]}, "largest_move_of_a_host_atom_Å": 0.88, "the_cell's_moment_μB": 0, "highest_filled_orbital": {"eV": 0.45, "percent_on_the_guest": 32}, "lowest_empty_orbital": {"eV": 6.41, "percent_on_the_guest": 48}}, "+2": {"is_settled": false, "nearest_atoms_Å": {"F": [1.86, 1.86, 1.87, 1.87]}, "largest_move_of_a_host_atom_Å": 0.78, "the_cell's_moment_μB": 1, "moment_on_the_guest_μB": 0.34, "highest_filled_orbital": {"eV": 2.55, "percent_on_the_guest": 48}, "lowest_empty_orbital": {"eV": 5.16, "percent_on_the_guest": 47}}, "+1": {"is_settled": false, "nearest_atoms_Å": {"F": [1.98, 1.99, 2.0, 2.01]}, "largest_move_of_a_host_atom_Å": 1.07, "the_cell's_moment_μB": 0, "highest_filled_orbital": {"eV": 3.45, "percent_on_the_guest": 62}, "lowest_empty_orbital": {"eV": 7.2, "percent_on_the_guest": 46}}, "0": {"is_settled": false, "nearest_atoms_Å": {"F": [1.91, 1.97], "Ca": [2.5, 2.55]}, "largest_move_of_a_host_atom_Å": 1.05, "the_cell's_moment_μB": 1, "moment_on_the_guest_μB": 0.37, "highest_filled_orbital": {"eV": 4.0}, "lowest_empty_orbital": {"eV": 5.24, "percent_on_the_guest": 67}}, "-1": {"is_settled": false, "nearest_atoms_Å": {"F": [1.86, 2.48], "Ca": [2.47, 2.55]}, "largest_move_of_a_host_atom_Å": 1.6, "the_cell's_moment_μB": 0, "highest_filled_orbital": {"eV": 4.53, "percent_on_the_guest": 66}, "lowest_empty_orbital": {"eV": 7.21, "percent_on_the_guest": 43}}, "-2": {"is_settled": false, "nearest_atoms_Å": {"Ca": [2.48, 2.5, 2.68, 2.69], "F": [2.74, 2.93, 2.97, 3.02, 3.07, 3.08]}, "the_cell's_moment_μB": 1, "moment_on_the_guest_μB": 0.39, "highest_filled_orbital": {"eV": 4.76, "percent_on_the_guest": 66}, "lowest_empty_orbital": {"percent_on_the_guest": 57}}, "-3": {"is_settled": false, "nearest_atoms_Å": {"Ca": [2.49, 2.5, 2.81, 2.94, 2.94], "F": [3.11]}, "largest_move_of_a_host_atom_Å": 2.23, "the_cell's_moment_μB": 0, "highest_filled_orbital": {"eV": 5.02}, "lowest_empty_orbital": {"eV": 8.4, "percent_on_the_guest": 1}}}}, "HSE06": {"moments_and_shares": "Hirshfeld's and Voronoi's, in our DFT code", "by_charge": {"+5": {"is_settled": false, "nearest_atoms_Å": {"F": [1.59, 1.59, 1.61, 1.61, 1.62, 1.62]}, "largest_move_of_a_host_atom_Å": 1.57, "the_cell's_moment_μB": 0, "highest_filled_orbital": {"eV": 0.21, "percent_on_the_guest": 0}, "lowest_empty_orbital": {"eV": 8.89, "percent_on_the_guest": 16}}, "+3": {"is_settled": false, "nearest_atoms_Å": {"F": [1.65, 1.65, 1.78, 1.78]}, "largest_move_of_a_host_atom_Å": 0.93, "the_cell's_moment_μB": 0, "highest_filled_orbital": {"eV": 0.88}, "lowest_empty_orbital": {"eV": 7.94, "percent_on_the_guest": 46}}, "+1": {"is_settled": false, "nearest_atoms_Å": {"F": [1.97, 1.98, 1.99, 2.0]}, "largest_move_of_a_host_atom_Å": 1.07, "the_cell's_moment_μB": 0, "highest_filled_orbital": {"eV": 4.1, "percent_on_the_guest": 62}, "lowest_empty_orbital": {"eV": 8.98, "percent_on_the_guest": 39}}, "0": {"is_settled": false, "nearest_atoms_Å": {"F": [1.89, 1.96], "Ca": [2.5, 2.56]}, "largest_move_of_a_host_atom_Å": 0.99, "the_cell's_moment_μB": 1, "moment_on_the_guest_μB": 0.69, "highest_filled_orbital": {"eV": 4.65, "percent_on_the_guest": 63}, "lowest_empty_orbital": {"eV": 6.76, "percent_on_the_guest": 65}}, "-1": {"is_settled": false, "nearest_atoms_Å": {"F": [1.8, 2.62], "Ca": [2.5, 2.57]}, "largest_move_of_a_host_atom_Å": 1.63, "the_cell's_moment_μB": 0, "highest_filled_orbital": {"eV": 5.1, "percent_on_the_guest": 66}, "lowest_empty_orbital": {"eV": 8.79, "percent_on_the_guest": 45}}, "-2": {"is_settled": false, "nearest_atoms_Å": {"Ca": [2.59, 2.61, 2.61, 2.97], "F": [2.7, 2.94, 3.16, 3.17]}, "largest_move_of_a_host_atom_Å": 2.27, "the_cell's_moment_μB": 1, "moment_on_the_guest_μB": 0.66, "highest_filled_orbital": {"eV": 5.09, "percent_on_the_guest": 67}, "lowest_empty_orbital": {"eV": 7.26}}, "-3": {"is_settled": false, "nearest_atoms_Å": {"Ca": [2.48, 2.5, 2.82, 2.91, 2.92]}, "largest_move_of_a_host_atom_Å": 2.22, "the_cell's_moment_μB": 0, "highest_filled_orbital": {"eV": 5.55, "percent_on_the_guest": 64}, "lowest_empty_orbital": {"eV": 9.85, "percent_on_the_guest": 8}}}}, "DD-RSH-CAM": {"moments_and_shares": "Hirshfeld's and Voronoi's, in our DFT code", "by_charge": {"+5": {"is_settled": false, "nearest_atoms_Å": {"F": [1.56, 1.56, 1.57, 1.57, 1.58, 1.58]}, "largest_move_of_a_host_atom_Å": 1.53, "the_cell's_moment_μB": 0, "highest_filled_orbital": {"eV": 0.19, "percent_on_the_guest": 0}, "lowest_empty_orbital": {"eV": 13.26, "percent_on_the_guest": 3}}, "+3": {"is_settled": false, "nearest_atoms_Å": {"F": [1.59, 1.59, 1.73, 1.73]}, "largest_move_of_a_host_atom_Å": 1.01, "the_cell's_moment_μB": 0, "highest_filled_orbital": {"eV": 2.12, "percent_on_the_guest": 51}, "lowest_empty_orbital": {"eV": 12.28}}, "+1": {"is_settled": false, "nearest_atoms_Å": {"F": [1.95, 1.96, 1.97, 1.99]}, "largest_move_of_a_host_atom_Å": 1.1, "the_cell's_moment_μB": 0, "highest_filled_orbital": {"eV": 5.43, "percent_on_the_guest": 65}, "lowest_empty_orbital": {"eV": 13.36, "percent_on_the_guest": 35}}, "0": {"is_settled": false, "nearest_atoms_Å": {"F": [1.84, 1.97], "Ca": [2.54, 2.55]}, "largest_move_of_a_host_atom_Å": 0.87, "the_cell's_moment_μB": 1, "moment_on_the_guest_μB": 0.7, "highest_filled_orbital": {"eV": 6.03, "percent_on_the_guest": 65}, "lowest_empty_orbital": {"eV": 10.91, "percent_on_the_guest": 64}}, "-1": {"is_settled": false, "nearest_atoms_Å": {"F": [1.74], "Ca": [2.53, 2.58, 2.67]}, "largest_move_of_a_host_atom_Å": 1.66, "the_cell's_moment_μB": 0, "highest_filled_orbital": {"eV": 6.63, "percent_on_the_guest": 68}, "lowest_empty_orbital": {"eV": 13.08}}, "-2": {"is_settled": false, "nearest_atoms_Å": {"Ca": [2.6, 2.61, 2.63, 2.94], "F": [2.79, 2.97, 3.13, 3.23]}, "largest_move_of_a_host_atom_Å": 2.41, "the_cell's_moment_μB": 1, "moment_on_the_guest_μB": 0.68, "highest_filled_orbital": {"eV": 6.64, "percent_on_the_guest": 69}, "lowest_empty_orbital": {"eV": 11.35}}, "-3": {"is_settled": false, "nearest_atoms_Å": {"Ca": [2.48, 2.51, 2.93, 2.93]}, "largest_move_of_a_host_atom_Å": 2.25, "the_cell's_moment_μB": 0, "highest_filled_orbital": {"eV": 7.16, "percent_on_the_guest": 66}, "lowest_empty_orbital": {"eV": 13.91, "percent_on_the_guest": 6}}}}}, "structure": {"host": {"relaxed_in": "r²SCAN", "relaxed_by": "our DFT code", "cell": {"a": 5.438}, "sites": [["Ca", "4a", 0, 0, 0], ["F", "8c", 0.25, 0.25, 0.25]], "starting_structure": "a measured one from the Crystallography Open Database"}, "defect_in_r²SCAN": {"supercell_vectors_Å": [[-2.719, 5.438, 8.157], [8.157, 5.438, 2.719], [-8.157, 5.438, -2.719]], "the_16_nearest_atoms_from_the_guest_by_charge_Å": {"+5, not settled": [["F", -0.04, 1.6, 0.05], ["F", 0.02, -1.6, -0.03], ["F", 0.02, 0.05, -1.62], ["F", 1.62, 0.03, 0.03], ["F", -0.03, -0.04, 1.63], ["F", -1.63, -0.03, -0.02], ["Ca", -1.61, -1.78, -1.71], ["Ca", 1.65, -1.84, 1.63], ["Ca", -1.71, 1.76, 1.67], ["Ca", 1.58, 2.0, -1.59], ["F", 2.6, 0.17, -2.6], ["F", 2.63, -0.09, 2.6], ["F", -2.56, -0.06, -2.73], ["F", -2.74, 0.06, 2.55], ["F", -2.61, 2.7, -0.06], ["F", -0.01, 2.73, 2.59]], "+3, not settled": [["F", -0.97, -0.98, 0.93], ["F", 0.98, -0.98, -0.92], ["F", 1.2, -0.49, 1.25], ["F", -1.2, -0.51, -1.25], ["F", -1.41, 1.77, 1.4], ["F", 1.4, 1.77, -1.41], ["F", 1.4, 2.07, 1.39], ["F", -1.41, 2.06, -1.4], ["Ca", -0.01, -2.94, -0.01], ["Ca", 0.05, 0.87, 2.94], ["Ca", 2.94, 0.88, 0.05], ["Ca", -2.95, 0.87, -0.07], ["Ca", -0.06, 0.87, -2.95], ["Ca", -0.01, 3.36, -0.01], ["F", 1.42, -3.5, 1.46], ["F", -1.43, -3.51, -1.48]], "+2, not settled": [["F", -1.3, -0.43, 1.26], ["F", 1.26, -0.43, 1.3], ["F", -1.26, -0.43, -1.3], ["F", 1.3, -0.43, -1.27], ["Ca", 0.0, -2.58, -0.01], ["F", -1.4, 2.24, 1.4], ["F", 1.4, 2.25, 1.4], ["F", 1.4, 2.25, -1.41], ["F", -1.4, 2.24, -1.4], ["Ca", 0.0, 1.07, 2.88], ["Ca", -2.88, 1.07, 0.0], ["Ca", 2.88, 1.07, 0.0], ["Ca", 0.0, 1.07, -2.88], ["Ca", 0.0, 3.6, 0.0], ["F", 1.43, -3.29, 1.45], ["F", -1.45, -3.29, 1.43]], "+1, not settled": [["F", -1.41, -0.11, 1.39], ["F", 1.4, -0.1, 1.41], ["F", -1.4, -0.11, -1.42], ["F", 1.42, -0.1, -1.41], ["Ca", 0.0, -2.6, -0.01], ["Ca", 0.01, 1.3, 2.78], ["Ca", -2.78, 1.3, 0.0], ["Ca", 2.78, 1.3, -0.01], ["Ca", 0.0, 1.3, -2.79], ["F", -1.4, 2.58, 1.39], ["F", 1.4, 2.59, 1.4], ["F", -1.4, 2.58, -1.4], ["F", 1.4, 2.59, -1.4], ["F", -1.5, -3.05, 1.47], ["F", 1.48, -3.05, 1.5], ["F", 1.5, -3.05, -1.48]], "0, not settled": [["F", 0.52, -1.76, 0.54], ["F", -0.49, 1.86, -0.44], ["Ca", 1.68, 0.23, 1.83], ["Ca", -1.81, 0.26, -1.78], ["F", 2.83, -0.97, 0.16], ["F", -2.82, -1.18, -0.12], ["F", 2.57, 1.68, 0.08], ["F", 0.01, -1.09, 2.87], ["F", -0.2, -1.22, -2.82], ["F", 0.01, 1.67, 2.68], ["Ca", 1.21, -2.57, -1.47], ["Ca", -1.48, -2.55, 1.32], ["F", -0.19, 1.55, -2.9], ["F", -2.94, 1.52, -0.12], ["Ca", 1.26, 2.97, -1.4], ["Ca", -1.45, 2.95, 1.34]], "-1, not settled": [["F", 0.8, -1.47, 0.81], ["Ca", 1.64, 0.84, 1.66], ["F", -0.49, 2.38, -0.5], ["Ca", -1.68, 0.84, -1.72], ["Ca", -1.51, -1.94, 1.2], ["Ca", 1.22, -1.93, -1.51], ["F", 2.91, -0.44, 0.03], ["F", 0.08, -0.41, 2.94], ["F", -3.01, -0.59, -0.17], ["F", -0.19, -0.58, -3.04], ["F", 2.56, 2.23, -0.02], ["F", -0.19, -3.38, -0.22], ["F", 0.0, 2.27, 2.56], ["F", -2.97, 2.12, -0.16], ["F", -0.15, 2.15, -2.99], ["F", -2.81, -0.57, 2.58]], "-2, not settled": [["Ca", -1.61, 1.02, -1.58], ["Ca", 1.67, 0.7, 1.72], ["Ca", 1.38, -1.92, -1.26], ["Ca", -1.29, -1.9, 1.41], ["F", 1.43, -1.83, 1.45], ["F", -0.61, 2.8, -0.59], ["F", -0.06, -0.58, -2.91], ["F", -2.95, -0.63, 0.08], ["F", 3.04, -0.47, 0.09], ["F", 0.03, -0.48, 3.04], ["F", -0.06, -3.31, -0.03], ["F", 2.66, 2.21, 0.15], ["F", 0.1, 2.22, 2.69], ["F", -0.03, 2.16, -2.9], ["F", -2.93, 2.12, 0.01], ["F", 2.73, -0.56, -2.65]], "-3, not settled": [["Ca", -1.32, 0.53, -2.05], ["Ca", 1.92, 0.05, 1.6], ["Ca", -0.88, -2.28, 1.38], ["Ca", 1.45, -2.27, -1.17], ["Ca", -1.1, 2.56, 0.95], ["F", -2.79, 1.32, -0.33], ["F", 1.57, -2.38, 1.25], ["F", 0.15, -1.13, -2.97], ["F", 0.28, 1.68, 2.69], ["F", 0.34, -1.04, 3.01], ["F", -2.76, -1.64, 0.24], ["F", -0.92, 2.73, -1.44], ["F", 2.98, 1.57, 0.01], ["F", 3.22, -1.08, -0.06], ["Ca", 1.47, 2.78, -1.41], ["F", 0.34, 1.6, -3.19]]}}}, "notes": {"on all the methods": ["Charges from +5 to −3 were calculated, in a supercell of 60 atoms whose images lie 10.2 Å apart. There, at one mean-value k-point, away from Γ, VASP relaxed 28 defect structures with PBEsol, and then, with r²SCAN, the best at each charge that the defect held. A relaxation stops, often at its first step in the second functional, once it is predicted to gain under 4 meV more in the first or 8 meV in the second (16 after its first step), and that gain is counted. One that runs out of steps may have up to 50 meV left. The size correction (after Kumagai and Oba) uses a static permittivity of 7.2.", "Only its likeliest places were calculated, so a lower one may have been missed.", "A guest that takes a host atom's site, and leaves that atom between the others, can count as this defect too, but the search often misses such forms. The values aren't compared with those of the two as separate defects, which may cost less.", "Only the nearest neighbours are listed, so longer bonds may be left out.", "Every value leaves out spin–orbit coupling, which in r²SCAN hardly changes the host's gap.", "The host was relaxed with its symmetry kept. On a coarser k-mesh that both codes took, VASP's gap with the supercell's PAW files differs from our DFT code's in HSE06 by −0.006 eV (−0.1%), and in DD-RSH-CAM by −0.030 eV (−0.2%).", "DD-RSH-CAM's share of exact exchange comes from the electronic permittivity in r²SCAN, and wasn't made self-consistent. Fitted to the screening in the random-phase approximation on r²SCAN's bands, its inverse range is 1.51 Å⁻¹.", "The search can miss a lower structure. In the quickest 59 settled defects of a random sample, twelve further random starting structures at each charge that they held lowered the least energy at some Fermi level by over 0.1 eV in 8, in r²SCAN's first supercell, and by up to 1.3 eV (26% of that gap). This record's search had no such random structures.", "To scale any error here, 0.1 eV is 1.1% of this crystal's gap in HSE06. The tests and other runs of ours that the methods' notes cite mostly used earlier builds of the programs."], "on r²SCAN": ["The band edges are HSE06's, by our DFT code, 9.4 eV apart, with the top placed by VASP. Aligned by the mean electrostatic potential, HSE06's valence-band top lies 1.04 eV below r²SCAN's, and its conduction-band bottom 0.37 eV above r²SCAN's, whose gap is 8.04 eV with the supercell's settings. Unless it is said below, a deep level stays put while those edges move, so its depth changes by that edge's shift.", "The defect's levels aren't settled, since at a charge of +5 and +4 a rearrangement reached the far half of the cell.", "The study goes on without counting those runs of the defect, so none of the numbers below is settled.", "At a charge of −3, it has 5 Ca at 2.49 to 2.94 Å, and 2 F atoms have moved 2.2 Å away from it. At a charge of −2, with one unpaired electron and 66% of the atoms' spin on one P, it has 4 Ca at 2.48 to 2.69 Å and 4 F at 2.74 to 3.02 Å, and one F atom has moved 2.4 Å away from it. At a charge of −1, it has 1 F at 1.86 Å, and one F atom has moved 1.6 Å away from it. At a charge of 0, with one unpaired electron and 76% of the atoms' spin on one P, it has 2 F at 1.91 to 1.97 Å, and one F atom has moved 1.1 Å away from it. At a charge of +1, it has 4 F at 1.99 Å, and one Ca atom has moved 1.1 Å away from it.", "Where the energy is below zero, the defect would form until it had moved the Fermi level.", "At a charge of +2 the defect can capture an electron from the conduction-band bottom, which frees 5.32 eV. Its luminescence isn't settled, since its levels aren't, so these numbers are only for information. The atoms then move, by 3.4 amu^½ Å in mass-weighted distance, and give 2.35 eV to phonons, so the emission peaks at 2.97 eV. Of that relaxation, 0.70 eV is the correction for the cell's size, mostly for the ions' polarisation beyond it. The motion and its forces are only those within the cell. By the forces that set off that motion, the phonons' mean energy is 54 meV, and so the Huang–Rhys factor is 44. That makes the band 0.83 eV wide at half its height in the cold, and 0.95 eV at 300 K. The two states' parabolas cross 0.94 eV up, which is the classical barrier to capture without light. Any error in HSE06's gap passes into these energies.", "At a charge of +5 and +4 at least one starting structure didn't settle, or moved atoms too far out for this cell, and is left out. At a charge of +5 the correction for the cell's size is 7.4 eV. It takes the charge as a point, and hasn't been tested here at so high a charge, so what rests on that state is less sure than usual.", "These further numbers aren't settled. States at a charge of +5 and +4 aren't counted, since a rearrangement reached the far half of the cell. If they are counted, then by r²SCAN's own states, at +5, +4, +3, +2, +1, 0, −1, −2 and −3, (+5/+3) lies 3.58 eV above the valence-band top, and the uncounted state at a charge of +4 misses being stable by 1.44 eV.", "The chemical potentials rest on energies at 0 K in r²SCAN, by our DFT code, of the elements, the host and any competing phases, each relaxed within its symmetry and searched for lower magnetic states in small cells. Those phases were picked from lists of known and predicted crystals by earlier calculations and learned potentials' estimates, so one may have been missed. Unmeasured cells that seem to be only the host with a little of the guest weren't counted.", "At a charge of +5 and −2 it has in effect taken one F's site in the first supercell, so the atom without a site is the host's."], "on HSE06": ["The defect's levels aren't settled, since at a charge of +5 and +4 a rearrangement reached the far half of the cell. The study goes on without counting those runs of the defect, so none of the numbers below is settled.", "Our DFT code then relaxed the perfect cell and twelve of the defect's structures in HSE06, on the same lattice. The perfect cell's atoms hardly moved. The valence-band top is the perfect cell's highest level, moved by HSE06's step from its k-point to the true top, and the gap of 9.4 eV is HSE06's by our DFT code.", "At each structure's end our DFT code searched for a lower electronic state, with the net spin free. The atoms were held in that search, so it can miss a state that is lower only once they have moved. For the states that count it found none more than 0.03 eV lower.", "At a charge of −2 the defect was also relaxed from the structure and spin that it has in DD-RSH-CAM, which gave the state that counts, whose gain on relaxing is from there.", "At a charge of −3, it has 5 Ca at 2.48 to 2.92 Å, and 2 F atoms have moved 2.1 to 2.2 Å away from it. At a charge of −2, with one unpaired electron and 66% of the atoms' spin on one P, it has 4 Ca at 2.59 to 2.97 Å and 2 F at 2.70 to 2.94 Å, and one F atom has moved 2.3 Å away from it. At a charge of −1, it has 1 F at 1.80 Å, and one F atom has moved 1.6 Å away from it. At a charge of 0, with one unpaired electron and 69% of the atoms' spin on one P, it has 2 F at 1.89 to 1.96 Å, and one F atom has moved 1.0 Å away from it. At a charge of +1, it has 4 F at 1.98 Å, and one Ca atom has moved 1.1 Å away from it.", "The defect's own relaxation in HSE06 gained 0.05 eV at +5, 0.07 eV at +4, 0.05 eV at +3, 0.02 eV at +2, 0.03 eV at +1, 0.03 eV at 0, 0.05 eV at −1, 0.28 eV at −2 and 0.02 eV at −3.", "At a charge of +3 the defect can capture an electron from the conduction-band bottom, which frees 5.20 eV. Its luminescence isn't settled, since its levels aren't, so these numbers are only for information. The atoms then move, by 4.9 amu^½ Å in mass-weighted distance, and give 3.36 eV to phonons, so the emission peaks at 1.85 eV. Of that relaxation, 0.66 eV is the correction for the cell's size, mostly for the ions' polarisation beyond it. The motion and its forces are only those within the cell. By the forces that set off that motion, the phonons' mean energy is 55 meV, and so the Huang–Rhys factor is 61. That makes the band 1.02 eV wide at half its height in the cold, and 1.14 eV at 300 K. The two states' parabolas cross 0.25 eV up, which is the classical barrier to capture without light. Any error in HSE06's gap passes into these energies. This capture is at the level (+3/+2), 4.24 eV above the valence-band top and 5.20 eV below the conduction-band bottom. That isn't among the levels above, since the state at a charge of +2 misses being stable by 0.07 eV where it comes nearest. In that state, with one unpaired electron and 52% of the atoms' spin on one P, it has 4 F at 1.85 Å, and one Ca atom has moved 0.8 Å away from it.", "At a charge of +5 and +4 at least one starting structure didn't settle, or moved atoms too far out for this cell, and is left out. At a charge of +5 the correction for the cell's size is 5.9 eV. It takes the charge as a point, and hasn't been tested here at so high a charge, so what rests on that state is less sure than usual.", "These further numbers aren't settled. States at a charge of +5 and +4 aren't counted, since a rearrangement reached the far half of the cell before the hybrid's own relaxation. If they are counted, then by HSE06's own states, at +5, +4, +3, +2, +1, 0, −1, −2 and −3, (+5/+3) lies 3.86 eV above the valence-band top, and the uncounted state at a charge of +4 misses being stable by 1.45 eV.", "At a charge of +5 and −1 it has in effect taken one F's site in the first supercell, so the atom without a site is the host's.", "At a charge of −2 it has pushed one F so far that it may have taken that atom's site, and left that atom as the interstitial. The two may then cost less apart."], "on DD-RSH-CAM": ["The defect's levels aren't settled, since at a charge of +5 and +4 a rearrangement reached the far half of the cell. The study goes on without counting those runs of the defect, so none of the numbers below is settled.", "Our DFT code then relaxed the perfect cell and twelve of the defect's structures in DD-RSH-CAM, on the same lattice. The perfect cell's atoms hardly moved. The valence-band top is the perfect cell's highest level, moved by DD-RSH-CAM's step from its k-point to the true top, and the gap of 13.3 eV is DD-RSH-CAM's by our DFT code. DD-RSH-CAM's share of exact exchange falls from 100% at short range to 46% at long range, which is the inverse of the crystal's electronic permittivity, and is half way between at 0.3 Å.", "At each structure's end our DFT code searched for a lower electronic state, with the net spin free. The atoms were held in that search, so it can miss a state that is lower only once they have moved. For the states that count it found none more than 0.03 eV lower.", "At a charge of −2 the defect was also relaxed from the structure and spin that it has in HSE06, which gave the state that counts, whose gain on relaxing is from there.", "As the Fermi level rises through the gap, the defect's charge goes from +5 to +3, then +1, then 0, then −1, then −2, then −3. (+5/+3) lies 6.10 eV above the valence-band top and 7.24 eV below the conduction-band bottom.", "That puts (+5/+3) 7.07 eV, (+3/+2) 5.62 eV, (+2/+1) 5.32 eV, (+1/0) 3.71 eV, (0/−1) 3.49 eV, (−1/−2) 2.43 eV and (−2/−3) 2.35 eV below HSE06's conduction-band bottom.", "At a charge of −3, it has 5 Ca at 2.48 to 2.93 Å, and 2 F atoms have moved 2.1 to 2.2 Å away from it. At a charge of −2, with one unpaired electron and 68% of the atoms' spin on one P, it has 4 Ca at 2.60 to 2.94 Å and 3 F at 2.79 to 3.13 Å, and one F atom has moved 2.4 Å away from it. At a charge of −1, it has 1 F at 1.74 Å, and one F atom has moved 1.7 Å away from it. At a charge of 0, with one unpaired electron and 70% of the atoms' spin on one P, it has 2 F at 1.84 to 1.97 Å, and 2 F atoms have moved 0.7 to 0.9 Å away from it. At a charge of +1, it has 4 F at 1.95 to 1.99 Å, and one Ca atom has moved 1.1 Å away from it.", "The defect's own relaxation in DD-RSH-CAM gained 0.33 eV at +5, 0.39 eV at +4, 0.27 eV at +3, 0.12 eV at +2, 0.08 eV at +1, 0.09 eV at 0, 0.16 eV at −1, 0.37 eV at −2 and 0.08 eV at −3.", "At a charge of +1 the defect can capture a hole from the valence-band top, which frees 6.88 eV. Its luminescence isn't settled, since its levels aren't, so these numbers are only for information. The atoms then move, by 3.3 amu^½ Å in mass-weighted distance, and give 1.92 eV to phonons, so the emission peaks at 4.97 eV. Of that relaxation, 0.65 eV is the correction for the cell's size, mostly for the ions' polarisation beyond it. The motion and its forces are only those within the cell. By the forces that set off that motion, the phonons' mean energy is 47 meV, and so the Huang–Rhys factor is 41. That makes the band 0.70 eV wide at half its height in the cold, and 0.83 eV at 300 K. The two states' parabolas cross 3.2 eV up, which is the classical barrier to capture without light. Any error in DD-RSH-CAM's gap passes into these energies. This capture is at the level (+2/+1), 6.88 eV above the valence-band top and 6.46 eV below the conduction-band bottom. That isn't among the levels above, since the state at a charge of +2 misses being stable by 0.29 eV where it comes nearest. In that state, with one unpaired electron and 52% of the atoms' spin on one P, it has 4 F at 1.81 Å, and one Ca atom has moved 0.9 Å away from it.", "At a charge of +5 and +4 at least one starting structure didn't settle, or moved atoms too far out for this cell, and is left out. At a charge of +5 the correction for the cell's size is 5.9 eV. It takes the charge as a point, and hasn't been tested here at so high a charge, so what rests on that state is less sure than usual.", "These further numbers aren't settled. States at a charge of +5 and +4 aren't counted, since a rearrangement reached the far half of the cell before the hybrid's own relaxation. If they are counted, then by DD-RSH-CAM's own states, at +5, +4, +3, +2, +1, 0, −1, −2 and −3, (+5/+3) lies 6.27 eV below the conduction-band bottom, and the uncounted state at a charge of +4 misses being stable by 1.45 eV.", "At a charge of −1 it has in effect taken one F's site in the first supercell, so the atom without a site is the host's.", "At a charge of −2 it has pushed one F so far that it may have taken that atom's site, and left that atom as the interstitial. The two may then cost less apart."]}, "run_times": ["HSE06 single point, with a search for lower states, in our DFT code, 2 runs (60 to 61 atoms): 194 to 369 s each on 8 vCPUs (AMD EPYC, Intel Xeon).", "HSE06 relaxation, with a search for lower states, in our DFT code, 14 runs (60 to 61 atoms): 82 to 1,806 s each on 8 vCPUs (AMD EPYC, Intel Xeon).", "HSE06 band edges of the host in our DFT code (3 atoms): 7 s on 16 vCPUs (AMD EPYC).", "DD-RSH-CAM single point, with a search for lower states, in our DFT code, 2 runs (60 to 61 atoms): 270 to 984 s each on 8 vCPUs (AMD EPYC, Intel Xeon).", "DD-RSH-CAM relaxation, with a search for lower states, in our DFT code, 15 runs (60 to 61 atoms): 139 to 14,196 s each on 8 vCPUs (AMD EPYC, Intel Xeon).", "DD-RSH-CAM band edges of the host in our DFT code (3 atoms): 8 s on 16 vCPUs (AMD EPYC)."]}